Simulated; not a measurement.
{"property": "core-level binding energies and their shifts (XPS)", "surface": "Ru(0001), with a quarter layer of O in hcp hollows (2×2)", "species": "AlHMe2 (hydridodimethylaluminium), adsorbed whole. 1 of its H is bonded to 1 Ru of the surface; its Al is bonded to 1 O and 1 Ru of the surface.", "structure_from": "r²SCAN+rVV10 in our DFT code relaxed it, after a search with a learned potential. It's the lowest structure found in which the adsorbate stays whole, but the search also met a lower product of a reaction. In that functional it lies at -2.85 eV from the clean slab and the free adsorbate.", "series": ["Core levels after adsorption of compounds of Al on Ru(0001), with a quarter layer of O in hcp hollows (2×2), changing the ligands", "Core levels after adsorption of AlHMe2 on the metals, nitrides and oxides that meet in selective deposition, changing the surface", "Core levels after adsorption of AlHMe2 on Ru(0001), changing how the surface is ended"], "slab": "The slab was cut from the bulk crystal, with 4 atomic layers. The lowest 2 are held at the bulk's places. Here its cell has 64 Ru, 4 O, Al, 7 H and 2 C in all, on 1.01 nm², which makes 0.99 of the added species per nm².", "definition": "A binding energy is the energy that takes one electron out of that atom's core shell, with the other electrons relaxed and the nuclei held, as in the main line of an X-ray photoelectron spectrum (XPS). It counts from the Fermi level. For a shift from a gas, the clean face's work function is added. A shift is this line less the other, so that a positive one is a higher binding energy. Its initial-state part is the change in the depth of the shell's Kohn–Sham level without a hole, and its final-state part is the rest, which is negative where the hole is better screened. Satellites, multiplets and vibrations are left out.", "method": "Plane-wave PAW DFT in VASP 6.6.1, in r²SCAN, RPBE and PBEsol, all on that one structure, with a cutoff of 450 eV, real-space projectors, Gaussian smearing of 0.15 eV, a shifted 3×3 mesh, and the Coulomb kernel cut off across the vacuum. The PAW files are Ru, O, Al_GW, H and C. Each energy is the difference of two self-consistent total energies, with and without the hole (ΔSCF). The hole is spherical and has no spin, and the rest of the core is frozen. The runs have no spin. The electron goes to the Fermi level. Our own classical correction, for a charge and its mirror image with the calculated dipole, takes out the repulsion of the hole's periodic images. Charges are Bader's, from critic2, and count the hole's own. They're only a rough guide to a shift, since a hole makes its atom's basin swell, and the border between two atoms of one element moves easily. So a species' gain of Bader electrons overstates what the hole draws from the slab, most of all where its atom is bonded to the surface. A bond here is a distance within about 0.4 Å of the sum of two covalent radii. For H that is 0.3 Å, but one of the species' that bridges to the surface stays bonded until it's about a fifth further off than in the free molecule.", "scale": "The calculation gives only differences, so each functional is made to match one measured line of each element, which no shift depends on: Al 2p3/2 at 72.7 eV from the Fermi level in aluminium (as given by Preobrajenski et al., 2021); C 1s at 290.84 eV in CH4 gas (as given by Wang and Chong, 2025); Ru 3d5/2 at 280 eV from the Fermi level in ruthenium (as given by the X-Ray Data Booklet); O 1s at 539.9 eV in H2O gas (as given by Ozaki et al., 2016).", "known_errors": "Our lab check was on faces of metals, clean and with atoms or small molecules. r²SCAN missed 19 measured shifts of the substrate's own top atoms by 0.07 eV on average, or 20% of their mean size (RPBE by 0.06 eV and PBEsol by 0.06 eV), and by 0.1 at most, and had the right sign in 15 of the 15 of 0.2 eV or more. It missed 34 binding energies by 0.20 eV on average, or 0.05% (RPBE by 0.26 eV and PBEsol by 0.27 eV), and by 0.7 at most. In a change of those from one species or surface to another it missed by 0.29 eV, or 23% of the changes' mean size. That met our own marks. It had no case like this one, with such a species on this sort of substrate, so these values' errors may be larger. The scale of Al is set in a metallic crystal, and carries over to other materials less well. On such scales r²SCAN's binding energies of gases were off from measurements by -0.1 to +0.1 eV for Sn, -1.2 to -0.3 eV for Ti, -1.1 to -0.3 eV for Cr, +0.3 to +0.4 eV for Fe and +0.2 to +0.9 eV for Co (at most 0.3%), and no other element was tested. A distance between such a line and another element's has that error too, and shifts between like compounds should be surer. On the molecules by which we chose the PAW files, r²SCAN's shifts differed on average from those of all-electron PySCF, whose whole core relaxes, by 0.15 eV for Al (6%; 6 molecules; 0.09 eV in the final-state part alone), 0.05 eV for C (1%; 10 molecules; 0.03 eV in the final-state part alone), 0.34 eV for Ru (5%; 3 molecules; 0.07 eV in the final-state part alone) and 0.03 eV for O (2%; 8 molecules; 0.05 eV in the final-state part alone). In tests on Al, Cu or Ru, a line moved by 0.02 eV on average and 0.07 at most with the holes twice as far apart, at the same coverage (6 holes, in PBEsol); by 0.01 eV on average and 0.02 at most with a finer k-mesh (6 holes, in PBEsol); by 0.04 eV on average and 0.14 at most with a cutoff of 600 eV and exact projectors (6 holes, in r²SCAN). At the top of a tall species the holes' distance moved one by 0.11 eV. No thicker slab of a metal was tested. No shift of a surface species from a free molecule was checked against measurements, and such a one also has the error of the face's vacuum level. The lines are for this coverage, and include the field of the species in the other cells. In three PBEsol tests outside metals, a quarter of the coverage moved a line by 0.14 to 0.37 eV, or 14 to 27% of the species' change to the vacuum level. A line also depends on its structure: bonds 0.02 Å shorter moved one molecule's Hf 4f by 0.22 eV.", "doubts_on_the_structure": ["It counts as whole, but has 1 Al–H bond stretched by over 18%, and so has gone part of the way to a reaction."], "substrate": {"about": "Its own lines are of a hole in a supercell of 96 atoms of the bulk crystal, at the slab's calculated lattice. The scales' crystals have lattices of their own, so even a pure metal's line can differ a little from the one that sets its scale.", "binding_energy_eV": {"Ru 3d5/2": {"r²SCAN": 279.99, "RPBE": 280.0, "PBEsol": 279.99}}, "clean_face's_work_function_eV": {"r²SCAN": 5.21, "RPBE": 5.02, "PBEsol": 5.3}, "work_function_with_the_species_in_r²SCAN_eV": 5.17}, "lines": [{"line": "Al 2p3/2", "atom": "Al1", "which_is": "Al in AlHMe2, bonded to H and 2 C, and to O and Ru of the surface", "atoms_like_it_with_itself": 1, "bond_lengths_ang": {"H": [1.9], "C": [1.96, 1.96], "surface O": [1.87], "surface Ru": [2.96]}, "height_over_the_clean_face's_outermost_heavy_atom_ang": 1.3, "binding_energy_eV": {"r²SCAN": 72.61, "RPBE": 72.65, "PBEsol": 72.55}, "shifts": [{"from": "free AlHMe2's Al bonded to H and 2 C", "eV": {"r²SCAN": -1.98, "RPBE": -2.07, "PBEsol": -1.93}, "initial-state_part_in_r²SCAN_eV": 0.57, "final-state_part_in_r²SCAN_eV": -2.55}], "in_r²SCAN": {"bader_charge_without_and_with_the_hole_e": [2.28, 2.23], "species'_gain_of_bader_electrons_with_the_hole": 0.61, "correction_for_the_hole's_images_already_included_eV": -0.06}}, {"line": "C 1s", "atom": "C2", "which_is": "C in AlHMe2, bonded to 3 H and Al", "atoms_like_it_with_itself": 2, "bond_lengths_ang": {"H": [1.09, 1.09, 1.1], "Al": [1.96]}, "height_over_the_clean_face's_outermost_heavy_atom_ang": 2.3, "binding_energy_eV": {"r²SCAN": 282.6, "RPBE": 282.73, "PBEsol": 282.68}, "shifts": [{"from": "free AlHMe2's C bonded to 3 H and Al", "eV": {"r²SCAN": -1.85, "RPBE": -1.9, "PBEsol": -1.77}, "initial-state_part_in_r²SCAN_eV": 0.15, "final-state_part_in_r²SCAN_eV": -2.0}], "in_r²SCAN": {"bader_charge_without_and_with_the_hole_e": [-0.71, -1.38], "species'_gain_of_bader_electrons_with_the_hole": 0.33, "correction_for_the_hole's_images_already_included_eV": -0.18}}, {"line": "Ru 3d5/2", "atom": "Ru3", "which_is": "surface Ru bonded to H and 9 Ru, and to Al of the species", "atoms_like_it_with_itself": 1, "bond_lengths_ang": {"H": [1.67], "Ru": "2.59 to 2.73", "species Al": [2.96]}, "height_over_the_clean_face's_outermost_heavy_atom_ang": -1.2, "binding_energy_eV": {"r²SCAN": 279.66, "RPBE": 279.69, "PBEsol": 279.67}, "shifts": [{"from": "the substrate's own line", "eV": {"r²SCAN": -0.34, "RPBE": -0.31, "PBEsol": -0.32}, "initial-state_part_in_r²SCAN_eV": -0.39, "final-state_part_in_r²SCAN_eV": 0.05}], "in_r²SCAN": {"bader_charge_without_and_with_the_hole_e": [-0.02, -0.33], "correction_for_the_hole's_images_already_included_eV": 0.0}}, {"line": "O 1s", "atom": "O4", "which_is": "surface O bonded to 3 Ru, and to Al of the species", "atoms_like_it_with_itself": 1, "bond_lengths_ang": {"Ru": [2.09, 2.09, 2.12], "species Al": [1.87]}, "height_over_the_clean_face's_outermost_heavy_atom_ang": 0.2, "binding_energy_eV": {"r²SCAN": 530.47, "RPBE": 530.54, "PBEsol": 530.76}, "in_r²SCAN": {"bader_charge_without_and_with_the_hole_e": [-1.18, -0.82], "correction_for_the_hole's_images_already_included_eV": 0.0}}], "agreement_of_the_functionals": {"shifts_whose_sign_they_agree_on": 3, "shifts_whose_sign_they_disagree_on": 0, "their_mean_span": "0.10 eV, or 7% of the shifts' mean size"}, "clean_face's_top_atoms'_binding_energies_in_r²SCAN_eV": ["O bonded to 3 Ru, 0.0 Å deep: 530.12", "Ru bonded to O and 9 Ru, 1.1 Å deep: 280.10", "Ru bonded to 9 Ru, 1.2 Å deep: 279.49", "Ru bonded to 12 Ru, 3.2 Å deep: 280.20"], "structure": {"about": "In Å, with z along the outward normal. The atoms with lines are numbered, and the rest of the species and the slab's nearest atoms follow.", "cell_ang": [[10.788, 0.0, 0.0], [-5.394, 9.343, 0.0], [0.0, 0.0, 21.0]], "atoms": ["Al1 0.00 0.00 0.00", "C2 -1.72 -0.07 0.94", "Ru3 0.00 -1.55 -2.53", "O4 0.00 1.46 -1.18", "H -0.01 -1.69 -0.87", "H -2.43 0.69 0.59", "H -1.57 0.09 2.01", "H -2.21 -1.04 0.81", "C 1.73 -0.08 0.93", "H 1.57 0.01 2.01", "H 2.25 -1.02 0.75", "H 2.41 0.73 0.63", "Ru -1.43 0.73 -2.51", "Ru 1.43 0.72 -2.50", "Ru -0.01 3.15 -2.46", "Ru -1.38 -0.78 -4.59", "Ru 1.38 -0.79 -4.58", "Ru 0.00 -3.16 -4.57", "Ru -2.71 -1.49 -2.48", "Ru 2.70 -1.49 -2.48", "Ru -1.27 -3.96 -2.47", "Ru 1.27 -3.96 -2.47", "O 2.72 -3.14 -1.36", "O -2.72 -3.14 -1.36", "Ru -3.97 0.71 -2.48", "Ru 0.00 1.53 -4.61", "Ru 2.69 3.09 -2.57", "Ru -2.70 3.09 -2.57", "Ru 3.96 0.72 -2.48"]}, "run_times": ["the ground state of a slab in VASP, in PBEsol and then RPBE and then r²SCAN (78 atoms): 1,306 s on 16 vCPUs (AMD EPYC).", "a core hole of a slab in VASP, in PBEsol and then RPBE and then r²SCAN, 4 runs (78 atoms): 1,057 to 2,349 s each on 16 vCPUs (AMD EPYC)."]}